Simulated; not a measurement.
{"formula": "Ba2CeReO6", "space_group": "C2/m", "property": "magnetic ground state among collinear orders", "method": {"name": "r²SCAN+U (U = 1 eV on Ce)", "program": "dft", "known_error": "On oxides and halides of Ce and uranium we have tested it on only two measured magnets, which are too few to give its error."}, "notes": ["The moments are spins alone, and a site's is that within a sphere whose radius is about 0.4 of its atom's shortest bond. That holds only a third to three quarters of a 4d or 5d ion's spin.", "A label such as O1 counts that element's sites, in the structure's order.", "The values with spin–orbit coupling rest on a further run, with no atom moved and the spins started along c. All the others leave it out.", "The ground state's two gaps alone don't show whether spin–orbit coupling has inverted the bands.", "The magnetic orders were compared without spin–orbit coupling, which is strong on Re, and can change which is lowest."], "caution": "Some of these results are doubtful; see the notes after them.", "structure": {"cell": {"a": 10.404, "b": 5.998, "c": 6.019, "beta": 125.4}, "sites": [["Ba", "4i", 0.2495, 0, 0.7501], ["Ce", "2a", 0, 0, 0], ["Re", "2d", 0, 0.5, 0.5], ["O", "4i", 0.2646, 0, 0.2952], ["O", "8j", 0.0156, 0.2641, 0.7508]], "relaxed_in": "r²SCAN+U (U = 1 eV on Ce)", "starting_structure": "a calculated one, made by putting other elements into a structure from the Materials Project or the Crystallography Open Database and relaxing it with the learned potential PET-OMat"}, "values": {"magnetic_order": "antiferromagnetic", "kind_of_order_is_decided_in_this_method": true, "net_moment_μB_per_formula_unit": 0.0, "site_moments_μB": {"Ce": [0.14, -0.14], "Re": [1.24, -1.24], "O1": [0.04, -0.04], "O2": [0.04, -0.04]}, "with_spin_orbit": {"sizes_of_spin_moments_μB": {"Re": 1.2}}, "without_it_on_the_same_k_points": {"sizes_of_spin_moments_μB": {"Re": 1.24}}, "list_of_orders": [{"order": "the ground state's order (spins opposed in 2/3 of the Re–Re pairs at 6.00 Å)", "energy_meV_per_magnetic_atom": -51}, {"order": "spins opposed in half of the Re–Re pairs at 6.00 Å (no moment on Ce)", "energy_meV_per_magnetic_atom": -25}, {"order": "parallel spins (0.3 μB on Ce)", "energy_meV_per_magnetic_atom": 0}, {"order": "no moments", "energy_meV_per_magnetic_atom": 693}]}, "ground_state": {"method": "r²SCAN+U", "program": "dft", "energy_above_hull_meV_per_atom": 10}, "notes_on_the_results": {"notes": ["By their coarse meshes of k-points, the list's energies can be several meV off.", "Spins are opposed in 2/3 of the Re–Re pairs at 6.00 Å and in none at 8.48 Å. The spins form alternating (1 1 −1) layers, 4.2 Å apart.", "This is the lowest state found from ten collinear starts. The list's distances and energies, per Re, are from rougher runs with fewer k-points, on the structure relaxed from parallel spins. With the full k-points, and relaxed only where that promised a gain, this state lies 50 meV per Re below parallel spins. Relaxing this order promised next to no gain, so its structure is the one to which the parallel start relaxed. In the list, the state at +693 is a metal.", "The crystal has moments on Re, which has no U, and in our tests on such compounds the gap in r²SCAN+U was typically a third of HSE06's."]}}